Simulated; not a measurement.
{"formula": "CaLaFeSnO6", "space_group": "Pc", "property": "effective masses", "method": {"name": "r²SCAN+U without spin–orbit coupling or phonons, as the bare bands' conductivity masses, averaged over each edge's carriers at 300 K", "program": "The DFT code and BoltzTraP2 26.3.1"}, "notes": ["A carrier's mass is the harmonic mean over directions.", "The distance to the next band is the least at one k-point, among the states within 0.1 eV of the edge.", "The moments are held in their order, which a real crystal may have lost at 300 K. Another order, even of nearly the same energy, can halve or double a heavy mass.", "Values are capped at 50 mₑ. A heavier mass is only rough, and the interpolation's noise can make it far too light.", "These masses can depend strongly on the U, and with the same U two codes differed by a quarter in one of our tests. Real carriers in such a crystal may hop as small polarons, which are left out.", "The remaining notes are on the crystal's structure and ground state.", "In our tests on oxides, the gap in r²SCAN with a U missed measured ones by 0.5 eV on average, and was about as often too wide as too narrow.", "r²SCAN+U can choose the wrong magnetic order, or give one to a crystal that really has none."], "caution": "Some of these results are doubtful; see the notes after them.", "values": {"electron_mass_mₑ": "over 50", "electron_masses_by_direction_mₑ": {"at 4° from the normal to the ab plane": 41, "along b": "over 50", "at 4° from a": "over 50"}, "electron_density_of_states_mass_mₑ": 26, "effective_density_of_conduction_states_at_300_K_per_cm3": 3.3e+21, "distance_to_the_next_conduction_band_of_its_spin_eV": 0.0, "hole_mass_mₑ": 3.0, "hole_masses_by_direction_mₑ": {"at 13° from a": 2.8, "along b": 3.0, "at 13° from the normal to the ab plane": 3.5}, "hole_density_of_states_mass_mₑ": 4.0, "effective_density_of_valence_states_at_300_K_per_cm3": 2e+20, "distance_to_the_next_valence_band_of_its_spin_eV": 0.0}, "structure": {"cell": {"a": 5.551, "b": 5.66, "c": 9.651, "beta": 124.93}, "sites": [["Ca", "2a", 0, 0.2006, 0], ["La", "2a", 0.477, 0.2898, 0.4995], ["Fe", "2a", 0.2374, 0.2495, 0.7507], ["Sn", "2a", 0.7356, 0.2498, 0.2487], ["O", "2a", 0.0765, 0.0383, 0.296], ["O", "2a", 0.3889, 0.4566, 0.2002], ["O", "2a", 0.48, 0.0425, 0.7035], ["O", "2a", 0.5799, 0.2753, 0.9974], ["O", "2a", 0.9038, 0.2201, 0.5017], ["O", "2a", 0.9914, 0.4534, 0.7988]], "relaxed_in": "r²SCAN+U (U = 2.5 eV on Fe)", "starting_structure": "a calculated one from the Materials Project"}, "ground_state": {"method": "r²SCAN+U", "program": "dft", "energy_above_hull_meV_per_atom": 30, "magnetic_order": "antiferromagnetic"}, "notes_on_the_results": {"notes": ["Electrons: 40.9 mₑ at 4° from the normal to the ab plane, 63 along b and 79 at 4° from a, with a harmonic mean of 57. Their density-of-states mass, with all bands and valleys, is 26.1 mₑ. At the edge's own wavevector, the next band of its spin lies 0.02 eV higher. Among the states within 0.1 eV of the edge, that vertical distance falls to zero.", "The magnetic cell is twice as large as the crystal's primitive cell. That folds the bands, so the next band can be the same one, brought from another wavevector."], "on_the_method": {"known_error": "We have no test on magnets or on bands as narrow as its electrons' and holes', whose masses depend strongly on the functional and the U, and whose real carriers often hop as small polarons."}}, "run_times": {"this_property": ["r²SCAN+U single point with band energies, 8 runs (40 atoms, 96 k-points, spin-polarised): from 98 s (bands at 1 k-point) to 7.1 min (bands at 248 k-points) on 16 vCPUs (AMD EPYC), summing to 35 min.", "BoltzTraP2, band interpolation and Boltzmann transport (40 atoms, 20 bands, 327 irreducible k-points): 8 s on 4 vCPUs (Intel Xeon).", "Together these used 9.3 vCPU-hours."]}}